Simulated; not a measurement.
{"formula": "CaSiO3", "space_group": "C2/c", "property": "point defect", "of": {"defect": "F on O's site", "site": ["O", "8f", 0.1452, 0.1491, 0.1936]}, "method": {"name": "HSE06 supercell at one k-point, with the atoms held where r²SCAN left them after a search in PBEsol, and corrected for its size", "program": "VASP 6.6.1, with our DFT code for the band gap and the permittivities, and pydefect 0.10.1 for the correction", "known_error": "Twenty donors' levels were 0.13 eV from measured ones on average, but the eight deeper than 0.1 eV were 0.3 off and the worst 1.2."}, "notes": ["Only the nearest neighbours are listed, so longer bonds may be left out.", "The remaining notes are on the crystal's structure and ground state.", "A real form can lie above another if it is made at high pressure or temperature. DFT can also misrank two forms, as r²SCAN puts rutile above anatase, and hcp Co above bcc.", "The gap in r²SCAN is typically 20 to 30% too narrow, by our tests."], "caution": "Some of these results are doubtful; see the notes after them.", "values": {"host_band_gap_eV": 6.54, "stable_charges": [1, -1], "transition_levels": [{"charges": "+1/-1", "above_valence_band_eV": 5.04, "below_conduction_band_eV": 1.5}]}, "structure": {"cell": {"a": 6.826, "b": 11.846, "c": 19.59, "beta": 90.65}, "sites": [["Ca", "4a", 0, 0, 0], ["Ca", "4e", 0, 0.0045, 0.25], ["Ca", "4e", 0, 0.3288, 0.25], ["Ca", "4e", 0, 0.6578, 0.25], ["Ca", "8f", 0.0111, 0.3355, 0.5004], ["Si", "8f", 0.0933, 0.1703, 0.6279], ["Si", "8f", 0.2016, 0.2027, 0.1222], ["Si", "8f", 0.2066, 0.4615, 0.1249], ["O", "8f", 0.0517, 0.0574, 0.8739], ["O", "8f", 0.0561, 0.2815, 0.8748], ["O", "8f", 0.1096, 0.3327, 0.1237], ["O", "8f", 0.1452, 0.1491, 0.1936], ["O", "8f", 0.1523, 0.1546, 0.0479], ["O", "8f", 0.1547, 0.4876, 0.6974], ["O", "8f", 0.1581, 0.4849, 0.5524], ["O", "8f", 0.1911, 0.1721, 0.7022], ["O", "8f", 0.2009, 0.1703, 0.5565]], "relaxed_in": "r²SCAN", "starting_structure": "a measured one from the Crystallography Open Database"}, "ground_state": {"method": "r²SCAN", "program": "our DFT code", "energy_above_hull_meV_per_atom": 17, "magnetic_order": "none"}, "notes_on_the_results": {"notes": ["Charges from +1 to −1 were calculated, in a supercell of 180 atoms whose images lie 11.8 Å apart. There, at one mean-value k-point, away from Γ, VASP relaxed 13 defect structures with PBEsol, and then, with r²SCAN, the best at each charge that the defect held. A relaxation stops, often at its first step in the second functional, once it is predicted to gain under 4 meV more in the first or 8 meV in the second, and that gain is counted. One that runs out of steps may have up to 50 meV left. The size correction (after Kumagai and Oba) uses a static permittivity of 7.6 to 10.1 by axis. Of three sites it is on the one that is lowest at a charge of +1, by 0.31 and 1.51 eV in PBEsol. Its other charges were started only there, and on another site its levels may differ. Of the nine sites that O has, only three were calculated.", "VASP then ran HSE06 on three of the defect's structures and on the perfect cell, with the atoms held. Those are the states that were stable in r²SCAN or might become so, and the hybrid hasn't tested any other charge. The valence-band top is the perfect cell's highest level, moved by r²SCAN's step from its k-point to the true top, and the gap of 6.5 eV is HSE06's by our DFT code.", "As the Fermi level rises through the gap, the defect's charge goes from +1 to −1. (+1/−1) lies 5.04 eV above the valence-band top and 1.50 eV below the conduction-band bottom. It takes more than one electron at once (negative U), and there the charge 0 lies 0.61 eV higher.", "Counting from the valence-band top, the study from r²SCAN's energies, in the same gap, has (+1/−1) at 4.98 eV.", "At a charge of +1, it has 1 Si at 1.62 Å and 1 Ca at 2.36 Å, where O had 1 Si at 1.59 Å and 1 Ca at 2.27 Å, and lies 0.4 Å off the site. At a charge of −1, it has 3 Ca at 2.26 to 2.30 Å and 2 O at 2.58 to 2.69 Å, where O had 1 Si at 1.59 Å and 1 Ca at 2.27 Å (of which 1 Si is now 2.79 Å away), and lies 1.4 Å off the site.", "HSE06 often makes so wide a gap too narrow, by a few tenths of an eV or, in the widest, by over 2 eV, so levels may lie further from one edge or both than is given, and one just inside the true gap may be missed.", "The remaining notes are on the crystal's structure and ground state.", "The crystal lies 17 meV per atom above another structure of this formula, a measured one (COD 9005777) in space group P-1."]}, "run_times": {"this_property": ["Our DFT code, r²SCAN single point (60 atoms, 12 k-points): 9 s on 16 vCPUs (AMD EPYC).", "Our DFT code, HSE06 single point (60 atoms, 9 k-points): 1.7 min on 32 vCPUs (AMD EPYC).", "Our DFT code, r²SCAN single point with band energies (60 atoms, 30 k-points, bands at 4 k-points): 29 s on 16 vCPUs (AMD EPYC).", "Our DFT code, r²SCAN DFPT Γ-point phonons, permittivity and Born charges with their ground state (60 atoms, 12 k-points, further k-points of its own for the field's response): 4.5 min on 16 vCPUs (AMD EPYC).", "pydefect, finite-size charge corrections, 14 runs: 2 to 3 s each on 4 vCPUs (AMD EPYC), summing to 37 s.", "Its runs, timed or not, include those on the perfect crystal, and the semilocal search for the defect's structures."]}}